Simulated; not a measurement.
{"series": "Loss of X from Rh(C4H6)X as a radical, in the gas", "what_changes": "the ligand X", "about": "These values are gathered from the members' own records, and the series may have further members that aren't given here. A pair of members is compared in the methods that have both. The methods disagree on it if two put it in opposite orders, each by more than any stated margin, and it's otherwise too close to tell if one is within that margin. Signs are counted likewise. A percentage is null where the mean size is within the margin. Agreement between methods doesn't show that they're right.", "quantities": [{"quantity": "the reaction's enthalpy at 298 K, in kJ/mol", "methods_and_checks": ["Single points, in Gaussian bases, on PBE0-D3(BJ) structures, with shared vibrational and spin–orbit terms. CCSD(T) is in a triple-zeta basis, with MP2's correction to quadruple zeta. A member may never have been made. The check that follows covers only the members that are marked as within it. On 30 measured transition metals' bond enthalpies (nearly all to F, Cl or methyl, and none of them to Zr or Hf), ωB97M-V is off by a mean of 18 kJ/mol (4.8%), and passes the marks that were set beforehand."], "members": [{"member": "RhCp(C4H6) (X = Cp)", "note": "ωB97M-V's reaction energy is 39 kJ/mol below CCSD(T)'s 479 (both electronic), so the main value is unsure. Its own record has more doubts.", "ωB97M-V": 422.1, "PBE0-D3(BJ)": 427.1, "r²SCAN-D4": 433.0, "ωB97M(2)": 477.8, "CCSD(T)": 461.6}, {"member": "Rh(MeCp)(C4H6) (X = MeCp, methylcyclopentadienyl)", "note": "ωB97M-V's reaction energy is 43 kJ/mol below CCSD(T)'s 473 (both electronic), so the main value is unsure. Its own record has more doubts.", "ωB97M-V": 415.1, "PBE0-D3(BJ)": 419.0, "r²SCAN-D4": 424.7, "ωB97M(2)": 472.8, "CCSD(T)": 458.0}, {"member": "Rh(acac)(C4H6) (X = acac, acetylacetonato)", "note": "ωB97M-V's reaction energy is 31 kJ/mol below CCSD(T)'s 460 (both electronic), so the main value is unsure.", "ωB97M-V": 414.2, "PBE0-D3(BJ)": 418.9, "r²SCAN-D4": 442.8, "ωB97M(2)": 452.9, "CCSD(T)": 445.1}], "agreement": {"margin": 4.0, "all methods": {"on_each_member's_sign": {"agree": 3, "disagree": 0}, "on_each_pair's_order": {"agree": 0, "disagree": 2, "too_close_to_tell": 1}}, "PBE0-D3(BJ) against ωB97M-V": {"on_each_member's_sign": {"agree": 3, "disagree": 0}, "on_each_pair's_order": {"agree": 2, "disagree": 0, "too_close_to_tell": 1}, "mean_difference": 4.53, "mean_absolute_difference_as_percent_of_the_mean_size": 1.1, "mean_absolute_difference_in_changes_between_members_as_percent_of_their_mean_size": 13.9}, "r²SCAN-D4 against ωB97M-V": {"on_each_member's_sign": {"agree": 3, "disagree": 0}, "on_each_pair's_order": {"agree": 1, "disagree": 1, "too_close_to_tell": 1}, "mean_difference": 16.4, "mean_absolute_difference_as_percent_of_the_mean_size": 3.9, "mean_absolute_difference_in_changes_between_members_as_percent_of_their_mean_size": 240.5}, "ωB97M(2) against ωB97M-V": {"on_each_member's_sign": {"agree": 3, "disagree": 0}, "on_each_pair's_order": {"agree": 2, "disagree": 0, "too_close_to_tell": 1}, "mean_difference": 50.7, "mean_absolute_difference_as_percent_of_the_mean_size": 12.2, "mean_absolute_difference_in_changes_between_members_as_percent_of_their_mean_size": 240.5}, "CCSD(T) against ωB97M-V": {"on_each_member's_sign": {"agree": 3, "disagree": 0}, "on_each_pair's_order": {"agree": 1, "disagree": 0, "too_close_to_tell": 2}, "mean_difference": 37.8, "mean_absolute_difference_as_percent_of_the_mean_size": 9.1, "mean_absolute_difference_in_changes_between_members_as_percent_of_their_mean_size": 151.9}}}]}